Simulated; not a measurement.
{"formula": "La2ZnPtO6", "space_group": "P2_1/c", "property": "point defect", "of": {"defect": "Mg on La's site"}, "method": {"name": "r²SCAN supercell at one k-point, searched from several starting structures in PBEsol, corrected for its size, and set against HSE06's band edges", "program": "VASP 6.6.1, with our DFT code for the band edges and the permittivity, and pydefect 0.10.1 for the correction", "known_error": "Twenty-four acceptors' levels were 0.26 eV from measured ones on average, and mostly too deep, and localised holes were up to 0.8 eV too deep; formation energies were 0.5 eV off for Schottky and Frenkel pairs, nearly all in halides, and a like calculation of neutral oxygen vacancies was 0.8 eV off."}, "notes": ["Charges from +1 to −1 were calculated, in a supercell of 80 atoms whose images lie 11.2 Å apart. There, at one mean-value k-point, away from Γ, VASP relaxed ten defect structures with PBEsol, and then, with r²SCAN, the best at each charge that the defect held. A relaxation stops, often at its first step in the second functional, once it is predicted to gain under 4 meV more in the first or 8 meV in the second, and that gain is counted. One that runs out of steps may have up to 50 meV left. The size correction (after Kumagai and Oba) uses a static permittivity of 20 to 21 by axis.", "Only the nearest neighbours are listed, so longer bonds may be left out. In such a compound of Pt, HSE06's gap may be too wide as well as too narrow, and the levels' depths err with it. The edges' error also passes into the formation energies of charged states, and of those with a shallow or localised carrier.", "The remaining notes are on the crystal's structure and ground state.", "The gap of an oxide of Zn, Cd, In or tetravalent Sn in r²SCAN is often half the real one."], "caution": "Some of these results are doubtful; see the notes after them.", "values": {"host_band_gap_eV": 3.35, "stable_charges": [0, -1], "further_charges_may_be_stable": true, "transition_levels": [{"charges": "0/-1", "above_valence_band_eV": 0.42, "below_conduction_band_eV": 2.92, "kind": "hole localised at the defect"}], "formation_energy_with_fermi_level_at_valence_band_top_eV": {"0": 2.71, "-1": 3.13}, "formation_energy_with_fermi_level_in_mid_gap_eV": 1.46, "growth_for_these_energies": {"favours_the_defect": "most", "chemical_potentials_from_elements_at_0_K_eV": {"Mg": -5.11, "La": -7.84}, "in_equilibrium_with": ["O₂ gas at 1000 K and 1 bar", "solid ZnO from the Materials Project", "solid LaPt₂O₄ (structure by analogy)", "solid La₂MgPtO₆ (structure by analogy)"]}, "unpaired_electrons": {"0": 1, "-1": 0}}, "structure": {"cell": {"a": 5.591, "b": 5.7, "c": 9.703, "beta": 125.19}, "sites": [["La", "4e", 0.2607, 0.0494, 0.7495], ["Zn", "2a", 0, 0, 0], ["Pt", "2d", 0.5, 0, 0.5], ["O", "4e", 0.1648, 0.0213, 0.2525], ["O", "4e", 0.2553, 0.7037, 0.0464], ["O", "4e", 0.3462, 0.2106, 0.0475]], "relaxed_in": "r²SCAN", "starting_structure": "a calculated one from the Open Quantum Materials Database"}, "ground_state": {"method": "r²SCAN", "program": "our DFT code", "energy_above_hull_meV_per_atom": 0, "magnetic_order": "none"}, "notes_on_the_results": {"notes": ["Aligned by the mean electrostatic potential, HSE06's valence-band top lies 0.87 eV below r²SCAN's, and its conduction-band bottom 0.42 eV above r²SCAN's, whose gap is 2.06 eV with the supercell's settings. These values leave out spin–orbit coupling, which narrows the ground state's gap by 0.10 eV. Unless it is said below, a deep level stays put while those edges move, so its depth changes by that edge's shift.", "At the level (0/−1) the hole is localised on a single Pt (one with 6 O neighbours). Its energy is taken from the orbital that it empties, in the distorted cell with that orbital filled, since r²SCAN would spread it out, and moves with the valence-band top from r²SCAN to HSE06. In our tests holes that spread this far over their neighbours came out 0.2 to 0.3 eV too deep in a cell of the usual size. It isn't known whether the defect can turn positive, since no starting structure put a second hole into the first one's distortion.", "At a charge of −1, it has 6 O at 2.05 to 2.95 Å, where La had 8 O at 2.40 to 2.80 Å (of which 2 O are now 3.06 to 3.10 Å away). At a charge of 0 the defect has the localised hole. 42% of its orbital is on one Pt, with 27% in all on three O nearby. The Pt's 6 bonds to O, of 2.01 to 2.06 Å, shorten by between 0.01 and 0.05 Å.", "The following capture's numbers are only for information, and aren't settled, since the carrier is loosely trapped, and in GaN such a one's emission came out 0.8 eV too low. At a charge of 0 the defect can capture an electron from the conduction-band bottom, which frees 2.92 eV. The atoms then move, by 1.7 amu^½ Å in mass-weighted distance, and give 0.49 eV to phonons, so the emission peaks at 2.43 eV. Of that relaxation, 0.23 eV is the correction for the cell's size, mostly for the ions' polarisation beyond it. The motion and its forces are only those within the cell. By the forces that set off that motion, the phonons' mean energy is 61 meV, and so the Huang–Rhys factor is 8.1. That makes the band 0.41 eV wide at half its height in the cold, and 0.45 eV at 300 K. The two states' parabolas cross 3.0 eV up, which is the classical barrier to capture without light. Any error in HSE06's gap passes into these energies.", "By this method a hole also traps itself in the perfect crystal, by perhaps 0.25 eV, so no more than the rest of its depth binds it to the defect.", "With the Fermi level at the valence-band top, the formation energy is 3.81 eV at a charge of +1. By these runs that charge is never stable, and in a larger cell the defect may not keep it.", "O₂ is taken as no richer than at 1000 K and 1 bar, and all else is at 0 K. With the Fermi level less than 0.22 eV below the conduction-band bottom its energy is below zero, so it would form until it had pushed the Fermi level back."]}, "run_times": {"this_property": ["Our DFT code, r²SCAN single point (20 atoms, 36 k-points): 14 s on 4 vCPUs (AMD EPYC).", "Our DFT code, HSE06 single point (20 atoms, 32 k-points): 90 s on 16 vCPUs (AMD EPYC).", "Our DFT code, r²SCAN single point with band energies (20 atoms, 72 k-points, bands at 4 k-points): 20 s on 4 vCPUs (AMD EPYC).", "Our DFT code, r²SCAN DFPT Γ-point phonons, permittivity and Born charges with their ground state (20 atoms, 75 k-points, further k-points of its own for the field's response): 84 s on 16 vCPUs (AMD EPYC).", "pydefect, finite-size charge corrections, 19 runs: 2 to 4 s each on 4 vCPUs, summing to 51 s.", "Its runs, timed or not, include those on the perfect crystal, and any on an element, but not those behind its hull of competing phases."]}}